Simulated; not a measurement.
{"formula": "KMgCl3", "space_group": "P4/mbm", "property": "Bader charges", "method": {"name": "r²SCAN, with Bader's analysis of the density", "program": "our DFT code", "known_error": "In our tests on over 100 crystals, our DFT code's and VASP's mean charges of an element differed by 0.01 e in the median, and by about 0.3 e at most, in perchlorates, where our DFT code's match a calculation with all the electrons."}, "notes": ["A Bader charge is not an oxidation state: in a salt it's usually smaller, and in an alloy it also counts how the atoms share the space.", "Our own script averages the atoms' charges, and gives any maximum of the density on a bond between two like atoms of a non-metal or metalloid to those atoms.", "The remaining notes are on the crystal's structure and ground state.", "The gap of a halide in r²SCAN is typically 25 to 35% too narrow, by our tests."], "caution": "The crystal's structure or ground state is in some doubt; see the notes after the results.", "values": {"mean_charges_e": {"K": 0.88, "Mg": 1.75, "Cl": -0.88}, "mean_basin_volumes_Å3": {"K": 21.4, "Mg": 5.5, "Cl": 31.3}}, "structure": {"cell": {"a": 6.912, "c": 5.058}, "sites": [["K", "2c", 0, 0.5, 0.5], ["Mg", "2a", 0, 0, 0], ["Cl", "2b", 0, 0, 0.5], ["Cl", "4g", 0.2006, 0.7006, 0]], "relaxed_in": "r²SCAN", "starting_structure": "a calculated one from the Materials Cloud three-dimensional crystals database, as copied in the data set Massive Atomic Diversity"}, "ground_state": {"method": "r²SCAN", "program": "our DFT code", "energy_above_hull_meV_per_atom": 13, "magnetic_order": "none"}, "notes_on_the_results": {"notes": ["The remaining notes are on the crystal's structure and ground state.", "The crystal lies 13 meV per atom above another structure of this formula, one from Alexandria in space group Pnma."]}, "run_times": {"this_property": ["Our DFT code, r²SCAN single point with Bader charges (10 atoms, 160 k-points): 11 s on 4 vCPUs (AMD EPYC)."]}}